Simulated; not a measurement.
{"formula": "Ag2SbTe5", "space_group": "P-1", "property": "Bader charges", "method": {"name": "r²SCAN+rVV10, with Bader's analysis of the density", "program": "our DFT code", "known_error": "In our tests on over 100 crystals, our DFT code's and VASP's mean charges of an element differed by 0.01 e in the median, and by about 0.3 e at most, in perchlorates, where our DFT code's match a calculation with all the electrons."}, "notes": ["A Bader charge is not an oxidation state: in a salt it's usually smaller, and in an alloy it also counts how the atoms share the space.", "Our own script averages the atoms' charges, and gives any maximum of the density on a bond between two like atoms of a non-metal or metalloid to those atoms.", "Electrons between the atoms, as in an electride, count as an atom's unless the density has a maximum there.", "The values leave out spin–orbit coupling."], "values": {"mean_charges_e": {"Ag": 0.14, "Sb": 0.37, "Te": -0.13}, "mean_basin_volumes_Å3": {"Ag": 23.4, "Sb": 26.4, "Te": 31.6}}, "structure": {"cell": {"a": 6.188, "b": 6.817, "c": 6.84, "alpha": 78.5, "beta": 63.1, "gamma": 63.86}, "sites": [["Ag", "1a", 0, 0, 0], ["Ag", "1d", 0.5, 0, 0], ["Sb", "1g", 0, 0.5, 0.5], ["Te", "1h", 0.5, 0.5, 0.5], ["Te", "2i", 0.2222, 0.0084, 0.5473], ["Te", "2i", 0.2697, 0.4522, 0.0076]], "relaxed_in": "r²SCAN+rVV10", "starting_structure": "a calculated one from the Alexandria database"}, "ground_state": {"method": "r²SCAN+rVV10", "program": "our DFT code", "energy_above_hull_meV_per_atom": 93, "magnetic_order": "none"}, "run_times": {"this_property": ["Our DFT code, r²SCAN+rVV10 single point with Bader charges (8 atoms, 448 k-points): 28 s on 16 vCPUs (Intel Xeon)."]}}